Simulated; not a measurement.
{"formula": "Nb3Sn", "space_group": "Pm-3n", "property": "the elastic constants, and the bulk, shear and Young's moduli", "method": {"name": "small strains, starting from the crystal as relaxed in RPBE", "program": "our DFT code", "run_in": "RPBE", "as_run": ["Our DFT code strained the relaxed crystal, in RPBE."], "in_general": "The cell is strained slightly along each independent direction, its atoms are relaxed, and the elastic constants are read from the stresses, in the ground state's own method and magnetic order. The moduli are Hill's means for a dense polycrystal at 0 K. They say how a perfect crystal gives at first, and nothing of when it yields or breaks. Our DFT code, VASP or ABINIT gives the forces and stresses, and our own scripts fit the constants to them. Outside our DFT code they also relax the atoms, and they correct VASP's stress for its cutoff."}, "notes": ["Our DFT code strained the relaxed crystal, in RPBE."], "structure": {"cell": {"a": 5.35}, "sites": [["Nb", "6c", 0.25, 0, 0.5], ["Sn", "2a", 0, 0, 0]], "relaxed_in": "RPBE", "starting_structure": "a measured one from the Crystallography Open Database"}, "values": {"bulk_modulus_in_GPa": 156, "shear_modulus_in_GPa": 27, "Young's_modulus_in_GPa": 77}, "notes_on_the_results": {"notes": ["Elastic constants in GPa (atoms relaxed under strains of about 2%): C₁₁ = 203, C₁₂ = 132, C₄₄ = 22.8.", "A polycrystal, by Hill's mean: bulk modulus 156 GPa, shear modulus 27.2 GPa, Young's modulus 77.0 GPa, Poisson's ratio 0.42."]}, "run_times": {"this_calculation": ["Our DFT code, RPBE relaxation in a fixed cell for the elastic constants, 2 runs (8 atoms, 13×13×13 k-mesh, 6 steps): 32 to 33 s each on 16 vCPUs (AMD EPYC)."]}}